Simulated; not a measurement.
{"formula": "YAgTe2O8", "space_group": "I-4", "property": "electric field gradients and quadrupole couplings", "method": {"name": "r²SCAN", "program": "dft", "known_error": "In our tests on 74 crystals, 83 quadrupole couplings of various elements lay typically 10% from the measured ones, and within 25% four times in five, though small ones can be far off."}, "notes": ["The gradients are for atoms at rest. Vzz is the tensor's principal value of largest size. A coupling is the size of eQVzz/h, for the isotope's tabulated quadrupole moment Q (Stone, IAEA, INDC(NDS)-0833, 2021). A site's number counts its element's sites in the structure's order.", "Spin–orbit coupling is left out, which can move the gradients at and beside Te. In our tests it moved some heavy elements' by next to nothing, and Bi's in Bi₂Se₃ by over half.", "The remaining notes are on the crystal's structure and ground state.", "r²SCAN puts Cu's and Ag's filled d levels too high, so such a compound's gap is typically 0.8 to 1.5 eV too narrow, and can close."], "structure": {"cell": {"a": 5.269, "c": 11.385}, "sites": [["Ag", "2a", 0, 0, 0], ["Y", "2c", 0, 0.5, 0.25], ["Te", "2b", 0, 0, 0.5], ["Te", "2d", 0, 0.5, 0.75], ["O", "8g", 0.1568, 0.2462, 0.4113], ["O", "8g", 0.1779, 0.7422, 0.831]], "relaxed_in": "r²SCAN", "starting_structure": "a calculated one from the Alexandria database"}, "values": {"sites": {"Ag": {"Vzz_1e21_V_per_m2": 0.69, "asymmetry": 0.0}, "Y": {"Vzz_1e21_V_per_m2": -0.35, "asymmetry": 0.0}, "Te1": {"Vzz_1e21_V_per_m2": -0.077, "asymmetry": 0.0}, "Te2": {"Vzz_1e21_V_per_m2": 12.8, "asymmetry": 0.0}, "O1": {"Vzz_1e21_V_per_m2": 15.9, "asymmetry": 0.07, "Vzz_axis": "towards a neighbouring Te", "isotope": "17O", "quadrupole_coupling_size_MHz": 9.82, "highest_NQR_line_MHz": 2.94}, "O2": {"Vzz_1e21_V_per_m2": 15.4, "asymmetry": 0.17, "Vzz_axis": "towards a neighbouring Te", "isotope": "17O", "quadrupole_coupling_size_MHz": 9.5, "highest_NQR_line_MHz": 2.83}}}, "ground_state": {"method": "r²SCAN", "program": "dft", "energy_above_hull_meV_per_atom": 75, "magnetic_order": "none"}, "notes_on_the_results": {"notes": ["By Löwdin's projections, O1's p orbital along the axis of Vzz holds 1.41 electrons, and the two across it 1.81 each on average; O2's p orbital along the axis of Vzz holds 1.42 electrons, and the two across it 1.81 each on average. These counts move charge from anions to cations, so they compare only between sites with like neighbours, and to about 0.03 electron. In our tests such counts followed large changes of a gradient, but not always those of about 10%."]}, "run_times": {"this_property": ["r²SCAN single point with electric field gradients (12 atoms, 245 k-points): 12 s on 4 vCPUs (AMD EPYC).", "r²SCAN single point (12 atoms, 245 k-points): 19 s on 4 vCPUs (AMD EPYC).", "Together these used 2.1 vCPU-minutes."]}}